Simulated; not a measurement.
{"formula": "Sc2CrAuC", "space_group": "P4/mmm", "property": "plasma frequency and Fermi velocity", "method": {"name": "r²SCAN", "program": "The DFT code and BoltzTraP2 26.3.1", "known_error": "In our tests on 28 metals, its plasma frequencies missed the measured ones by 13% in the median and were mostly too high, most of all in the magnets Fe and FeSn, at 1.7 and 2.6 times the measured."}, "notes": ["BoltzTraP2 interpolated the bands from 576 irreducible k-points. The sums over the Fermi surface are at 300 K, without spin–orbit coupling. The plasma frequency is Drude's, unscreened. All electrons are taken to have one mean free path λ, which isn't calculated. Correlations that make electrons heavier are left out.", "These are the figures of the magnetic order that is given, and can change much with that order.", "The remaining notes are on the crystal's structure and ground state.", "r²SCAN puts the magnetic metals Cr, Fe and Co too low in energy beside many of their compounds, so one that has been made can seem unstable, most of all where that element is among its competing phases.", "r²SCAN can give a metal moments that are too large, or that the real one lacks, and can choose the wrong order."], "structure": {"cell": {"a": 4.574, "c": 3.855}, "sites": [["Sc", "2e", 0, 0.5, 0.5], ["Cr", "1a", 0, 0, 0], ["Au", "1c", 0.5, 0.5, 0], ["C", "1b", 0, 0, 0.5]], "relaxed_in": "r²SCAN", "starting_structure": "a calculated one from the Alexandria database"}, "values": {"plasma_frequency_eV": 3.65, "rms_fermi_velocity_1e5_m_per_s": 4.66, "resistivity_times_mean_free_path_1e-16_ohm_m2": 19.0, "lowest_plasma_frequency_eV": 3.18, "highest_plasma_frequency_eV": 4.46, "resistivity_times_mean_free_path_along_best_axis_1e-16_ohm_m2": 12.2, "resistivity_times_mean_free_path_along_worst_axis_1e-16_ohm_m2": 26.4, "spin_polarisation_of_current_percent": 7}, "ground_state": {"method": "r²SCAN", "program": "dft", "energy_above_hull_meV_per_atom": 21, "magnetic_order": "ferromagnetic"}, "notes_on_the_results": {"notes": ["The plasma frequency is 3.18 eV in the ab plane and 4.46 along c, with a root mean square of 3.65.", "The resistivity times λ is 26.4 × 10⁻¹⁶ Ω m² in the ab plane and 12.2 along c, with a harmonic mean of 19.0.", "The mean plasma frequency is 2.67 eV for the majority spin and 2.50 eV for the minority spin, which add in squares. In these sums the two spins have 0.25 and 0.13 states per eV and atom, with root-mean-square velocities of 4.22 and 5.40 × 10⁵ m/s. With one relaxation time, the current's spin polarisation is 7%, in favour of the majority spin."]}, "run_times": {"this_property": ["r²SCAN single point with band energies (5 atoms, 1,134 k-points, bands at 100 k-points, spin-polarised): 42 s on 4 vCPUs (Intel Xeon).", "r²SCAN single point with band energies, 4 runs (5 atoms, 1,134 k-points, spin-polarised): from 7 s (bands at 320 k-points) to 22 s (bands at 236 k-points) on 16 vCPUs, summing to 52 s.", "BoltzTraP2, band interpolation and Boltzmann transport, 3 runs (5 atoms, 9 bands): from 12 s (100 irreducible k-points) to 14 s (576 irreducible k-points) on 4 vCPUs (AMD EPYC), summing to 38 s.", "Together these used 19 vCPU-minutes."]}}